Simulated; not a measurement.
{"formula": "Y2RhCu", "space_group": "Fm-3m", "property": "orbital make-up of the electronic states", "method": {"name": "r²SCAN, with Löwdin's projections of the states", "program": "our DFT code", "known_error": "In our tests on 61 crystals, our DFT code and VASP agreed within 0.05 eV on a centre and 1 point on a share nine times in ten, but another choice of orbitals often changes a share by 10 to 60% of itself, and typically moves a centre by 0.1 eV, or by 0.3 for an early metal's d and 0.7 for a metal's p."}, "notes": ["Our DFT code projects the states on free atoms' orbitals, made orthogonal by Löwdin's method, and our own script averages over energy, so counts and shares are approximate.", "A shell's centre is the mean energy of the middle 80% of its filled states, over all its element's atoms, and its marks are the means around their 10% and 90% points. Its count includes its share of the bonds, so a formally empty shell has one too.", "Energies are from the Fermi level, and states are counted down to −12 eV, or −17 for Y 4d. A shell may have gaps between its marks, so its centre is a mean and needn't be a level. Weight in a distant band can pull a mark far out, and the centre too.", "Densities of states are of both spins, and are converged to about 5%, except beside narrow peaks and in dips. Those at the Fermi level are averaged over about 0.1 eV, so beside a steep edge they take in its tail.", "The rest of the states lies in shells that aren't named, such as most elements' outer s, or in no orbital, as between the atoms. Most metals' empty p shells aren't projected on, so their neighbours' counts and shares take in part of that weight.", "The d shell of Y is wide enough to take in part of the neighbours' states, so its weight in the filled states and at the Fermi level can be too high."], "caution": "The crystal's structure or ground state is in some doubt; see the notes after the results.", "values": {"filled_shells": {"Y 4d": {"electrons_per_atom": 2.1, "centre_eV": -2.25, "lower_mark_eV": -4.0, "upper_mark_eV": -0.3}, "Rh 4d": {"electrons_per_atom": 8.4, "centre_eV": -2.41, "lower_mark_eV": -3.4, "upper_mark_eV": -1.6}, "Cu 3d": {"electrons_per_atom": 9.7, "centre_eV": -3.22, "lower_mark_eV": -3.6, "upper_mark_eV": -2.4}}, "states_at_the_fermi_level_per_eV_per_atom": 0.6, "mean_states_per_eV_per_atom_in_ranges_from_the_fermi_level": {"−1.5 to 0 eV": 0.51, "−0.3 to 0 eV": 0.61, "0 to 0.3 eV": 0.56, "0 to 1.5 eV": 0.71}, "shares_at_the_fermi_level_percent": {"Y 4d": 57, "Rh 4d": 13, "Cu 3d": 5, "the rest": 25}, "states_at_the_fermi_level_per_eV_per_atom_of_its_element": {"Y 4d": 0.68, "Rh 4d": 0.31, "Cu 3d": 0.12}}, "structure": {"cell": {"a": 6.878}, "sites": [["Y", "8c", 0.25, 0.25, 0.25], ["Rh", "4a", 0, 0, 0], ["Cu", "4b", 0.5, 0.5, 0.5]], "relaxed_in": "r²SCAN", "starting_structure": "a calculated one from the Open Quantum Materials Database"}, "ground_state": {"method": "r²SCAN", "program": "our DFT code", "energy_above_hull_meV_per_atom": 31, "magnetic_order": "none"}, "notes_on_the_results": {"notes": ["Within 1.5 eV of the Fermi level the density of states, per eV and atom and averaged over about 0.1 eV, is highest (1.15) at the upper end of that range. Within 1.5 eV of the Fermi level it is lowest (0.18) at −1.00 eV.", "The remaining notes are on the crystal's structure and ground state.", "The crystal lies 31 meV per atom above another structure of this formula, one from OQMD in space group P2_1/m."]}, "run_times": {"this_property": ["Our DFT code, r²SCAN single point with density of states (4 atoms, 9×9×9 k-mesh, 17×17×17 k-mesh for the density of states): 18 s on 4 vCPUs (Intel Xeon)."]}}